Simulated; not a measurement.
{"formula": "Ca2ScPd5Zn2", "space_group": "P4/mbm", "property": "relaxed structure and formation energy", "method": {"name": "r²SCAN", "program": "dft", "known_error": "On alloys and other crystals with few anions or none in our tests, it missed measured formation enthalpies by 0.05 eV per atom and volumes by 1.5% on average. Its competing phases and elements may have used any of our builds. Put on one zero, their energies agreed within 0.13 meV per atom in nine of ten, but about one magnetic run in fifty ended in another state."}, "notes": ["A learned potential took the relaxation's first steps, and DFT finished it. No distortion of lower symmetry was looked for, except any that an order of spins or orbitals brings, so the crystal may be unstable against one.", "The hull is built from a list of measured and predicted phases of these elements, in the same method. Most of those were relaxed by a learned potential and then loosely by DFT, which in a few left the potential's cell as it was.", "In our tests the cohesive energies of 22 transition metals missed by 0.4 eV per atom on average, and a compound carries its elements' errors in proportion.", "The states at the Fermi level are averaged over about 0.1 eV.", "A label such as Pd1 counts that element's sites, in the structure's order.", "Our list of phases has no other structure of this formula, so none was compared."], "structure": {"cell": {"a": 9.928, "c": 3.648}, "sites": [["Ca", "4g", 0.1742, 0.6742, 0], ["Sc", "2a", 0, 0, 0], ["Pd", "2c", 0, 0.5, 0.5], ["Pd", "8j", 0.0669, 0.2051, 0.5], ["Zn", "4g", 0.3768, 0.8768, 0]], "relaxed_in": "r²SCAN", "before_relaxation": {"source": "a calculated one from the Alexandria database", "space_group": "P4/mbm", "cell": {"a": 10.094, "c": 3.635}, "sites": [["Ca", "4g", 0.1738, 0.6738, 0], ["Sc", "2a", 0, 0, 0], ["Pd", "2c", 0, 0.5, 0.5], ["Pd", "8j", 0.0652, 0.2034, 0.5], ["Zn", "4g", 0.3752, 0.8752, 0]]}}, "values": {"formation_energy_eV_per_atom": -0.707, "energy_above_hull_meV_per_atom": 64, "cohesive_energy_eV_per_atom": 3.87, "band_gap_eV": 0.0, "states_at_fermi_level_per_eV_per_atom": 0.36, "unenhanced_sommerfeld_coefficient_mJ_per_K2_per_mol_of_atoms": 0.84, "density_g_per_cm3": 7.28, "volume_Å3_per_atom": 17.98, "magnetic_order": "none", "dimensions_of_bonding": 3, "is_polar": false, "nearest_neighbours_Å": {"Pd–Zn": 2.51, "Sc–Pd": 2.81, "Ca–Zn": 2.84}, "neighbours": {"Ca": "3 Zn (1 at 2.84 and 2 at 3.00 Å), 10 Pd (2 at 3.05, 4 at 3.17 and 4 at 3.24 Å) and 2 Ca at 3.65 Å", "Sc": "8 Pd at 2.81 Å [cube]", "Pd1": "4 Zn at 2.51 Å, 4 Pd at 3.00 Å and 4 Ca at 3.05 Å", "Pd2": "2 Zn at 2.56 Å, 2 Sc at 2.81 Å, 4 Pd (1 at 3.00, 2 at 3.03 and 1 at 3.20 Å) and 4 Ca (2 at 3.17 and 2 at 3.24 Å)", "Zn": "6 Pd (2 at 2.51 and 4 at 2.56 Å) and 3 Ca (1 at 2.84 and 2 at 3.00 Å)"}, "shortest_distances_of_other_pairs_Å": {"Zn–Zn": 3.46, "Sc–Sc": 3.65, "Ca–Sc": 3.67, "Sc–Zn": 3.94}, "lowest_mixture_of_other_formulas": [{"formula": "Sc2Pd5Zn", "space_group": "Pbam", "share_of_atoms": 0.4, "formation_energy_eV_per_atom": -0.894, "structure_is_by_analogy": true}, {"formula": "Ca2Pd2Zn", "space_group": "Immm", "share_of_atoms": 0.3, "formation_energy_eV_per_atom": -0.701, "structure_is_by_analogy": true}, {"formula": "Ca2Pd3Zn", "space_group": "R-3m", "share_of_atoms": 0.18, "formation_energy_eV_per_atom": -0.733, "structure_is_from": "Alexandria"}, {"formula": "CaPd2Zn3", "space_group": "P6/mmm", "share_of_atoms": 0.12, "formation_energy_eV_per_atom": -0.596, "structure_is_by_analogy": true}], "energy_above_that_mixture_meV_per_atom": 64}, "notes_on_the_results": {"notes": ["The formation energy is relative to fcc Ca, hcp Sc (ferromagnetic in r²SCAN, unlike the real metal; the moments lower that metal by about 40 meV per Sc atom), fcc Pd (ferromagnetic in r²SCAN, unlike the real metal; the moments lower that metal by about 10 meV per Pd atom) and hcp Zn.", "No lower state came from starting with parallel spins."]}, "run_times": {"relaxation_and_ground_state": ["The learned potential PET-MAD, first guess at the structure, which DFT may not use (20 atoms): 9 s on 4 vCPUs (Intel Xeon).", "r²SCAN single point, 4 runs (20 atoms): from 13 s (90 k-points, light settings) to 32 s (90 k-points, spin-polarised, light settings) on 4 vCPUs (Intel Xeon), summing to 94 s.", "r²SCAN single point (20 atoms, 252 k-points): 24 s on 16 vCPUs (Intel Xeon).", "r²SCAN relaxation, 2 runs (20 atoms): 23 s (108 k-points, 4 steps) and 56 s (252 k-points, 5 steps) on 16 vCPUs (Intel Xeon).", "r²SCAN single point with band energies (20 atoms, 126 k-points, bands at 87 k-points): 35 s on 16 vCPUs (Intel Xeon).", "Together these used 44 vCPU-minutes."]}}